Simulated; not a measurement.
{"formula": "Cs2PbBr3F", "space_group": "Immm", "property": "relaxed structure and formation energy", "method": {"name": "r²SCAN+rVV10", "program": "dft"}, "notes": ["A learned potential took the relaxation's first steps, and DFT finished it. No distortion of lower symmetry was looked for, except any that an order of spins or orbitals brings, so the crystal may be unstable against one.", "The values with spin–orbit coupling rest on a further run, with no atom moved. All the others leave it out. In our tests on four compounds of Pb, formation energies lay 0.12 eV per atom below measured enthalpies on average without the coupling, and 0.03 below with it.", "The hull is built from a list of measured and predicted phases of these elements, in the same method. Most of those were relaxed by a learned potential and then loosely by DFT, which in a few left the potential's cell as it was.", "Without spin–orbit coupling, which lowers free atoms of Tl, Pb, Bi and Po, the cohesive energy is too high.", "A label such as Br1 counts that element's sites, in the structure's order.", "The formation energy is relative to bcc Cs, fcc Pb, solid Br₂ and F₂ molecules.", "Our list of phases has no other structure of this formula, so none was compared.", "Without spin–orbit coupling, the gap in r²SCAN+rVV10 of a halide of Tl or Pb is typically about 10% too narrow.", "With spin–orbit coupling a gap in r²SCAN+rVV10 is usually too narrow, so it needn't be nearer the real one than the gap without."], "values": {"formation_energy_eV_per_atom": -1.921, "energy_above_hull_meV_per_atom": 63, "cohesive_energy_eV_per_atom": 3.35, "band_gap_eV": 2.83, "gap_is_direct": true, "least_direct_gap_eV": 2.83, "density_g_per_cm3": 4.63, "volume_Å3_per_atom": 37.45, "magnetic_order": "none", "formation_energy_with_spin_orbit_eV_per_atom": -1.875, "band_gap_with_spin_orbit_eV": 2.08, "least_direct_gap_with_spin_orbit_eV": 2.08, "dimensions_of_bonding": 3, "is_polar": false, "nearest_neighbours_Å": {"Pb–F": 2.37, "Pb–Br": 2.95, "Cs–Br": 3.56}, "neighbours": {"Cs": "7 Br (1 at 3.56, 2 at 3.62 and 4 at 3.80 Å)", "Pb": "2 F at 2.37 Å (180° apart) and 4 Br (2 at 2.95 and 2 at 3.06 Å) [PbF₂Br₄ octahedron]", "Br1": "2 Pb at 2.95 Å (180° apart) and 4 Cs at 3.62 Å", "Br2": "1 Pb at 3.06 Å and 5 Cs (1 at 3.56 and 4 at 3.80 Å)", "F": "2 Pb at 2.37 Å (180° apart)"}, "shortest_distances_of_other_pairs_Å": {"Cs–F": 4.02}, "lowest_mixture_of_other_formulas": [{"formula": "CsBr", "space_group": "Pm-3m", "share_of_atoms": 0.571, "formation_energy_eV_per_atom": -2.06, "structure_is_from": "the Materials Project"}, {"formula": "PbBrF", "space_group": "P4/nmm", "share_of_atoms": 0.429, "formation_energy_eV_per_atom": -1.882, "structure_is_from": "the Materials Project"}], "energy_above_that_mixture_meV_per_atom": 63}, "structure": {"cell": {"a": 4.744, "b": 5.906, "c": 18.714}, "sites": [["Cs", "4i", 0, 0, 0.3539], ["Pb", "2a", 0, 0, 0], ["Br", "2d", 0.5, 0, 0.5], ["Br", "4i", 0, 0, 0.1636], ["F", "2b", 0, 0.5, 0.5]], "relaxed_in": "r²SCAN+rVV10", "before_relaxation": {"source": "a calculated one from the Alexandria database", "space_group": "Immm", "cell": {"a": 4.852, "b": 6.033, "c": 19.114}, "sites": [["Cs", "4i", 0, 0, 0.3532], ["Pb", "2a", 0, 0, 0], ["Br", "2d", 0.5, 0, 0.5], ["Br", "4i", 0, 0, 0.1623], ["F", "2b", 0, 0.5, 0.5]]}}, "notes_on_the_results": {"notes": ["Through its 4 Br and 2 F, Pb shares corners with 4 Pb (Pb–F/Br–Pb 180°). That count leaves out Cs.", "No moments survive from a start with parallel spins.", "The band gap is direct, at the zone-boundary point k = (0.5, 0.5, 0). Here k is in the reciprocal axes of the conventional cell."], "on_the_method": {"known_error": "On compounds with a large volume per atom in our tests, it missed measured formation enthalpies by 0.06 eV per atom and volumes by 1.7% on average. Its competing phases and elements may have used any of our builds. Put on one zero, their energies agreed within 0.13 meV per atom in nine of ten, but about one magnetic run in fifty ended in another state."}}, "run_times": {"relaxation_and_ground_state": ["The learned potential PET-MAD, first guess at the structure, which DFT may not use (7 atoms): 13 s on 4 vCPUs (Intel Xeon).", "r²SCAN+rVV10 single point, 2 runs (7 atoms, 36 k-points): 8 s (spin-polarised) and 8 s on 4 vCPUs (Intel Xeon).", "r²SCAN+rVV10 relaxation (7 atoms, 36 k-points, 5 steps): 11 s on 4 vCPUs (Intel Xeon).", "r²SCAN+rVV10 relaxation (7 atoms, 200 k-points, 3 steps): 8 s on 16 vCPUs (Intel Xeon).", "r²SCAN+rVV10 single point with band energies, 3 runs (7 atoms, 36 k-points): from 7 s (bands at 22 k-points) to 9 s (bands at 63 k-points) on 4 vCPUs (Intel Xeon), summing to 23 s.", "r²SCAN+rVV10+SOC single point with band energies, 2 runs (7 atoms, 36 k-points): 7 s (with a search for the band edges over many further k-points) and 10 s (bands at 8 k-points) on 16 vCPUs (Intel Xeon).", "Together these used 11 vCPU-minutes."]}}